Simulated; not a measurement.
{"formula": "Y3Ga5O12", "space_group": "Ia-3d", "property": "an insulator's quasiparticle gap, as photoemission measures it", "method": {"name": "G₀W₀, starting from the crystal as relaxed in r²SCAN", "program": "dft", "settings": {"start": "PBE"}, "as_run": ["G₀W₀ from PBE, by the DFT code, on the structure that r²SCAN relaxed in the DFT code, with the screening's full dependence on frequency and without spin–orbit coupling or phonons."], "by_quantity": ["band gap, least direct gap: G₀W₀ from PBE"], "in_general": "One step of many-body perturbation theory corrects a starting functional's band edges for screened exchange and correlation. Excitons, phonons and spin–orbit coupling, which usually lower absorption edges, are left out. Started from r²SCAN it averaged 0.1 eV above 24 simple solids' measured gaps, and started from HSE06 0.3, scattering by 0.2. From r²SCAN, shallow filled d levels left gaps too narrow, by 1.4 eV in CuCl and 0.5 in ZnO, probably partly because our basis is incomplete. The DFT code calculates the quasiparticle levels. Our own scripts extrapolate them in plane waves and k-points, interpolate the corrections onto the crystal's denser bands, and for heavy atoms may estimate spin–orbit coupling from its effect in r²SCAN.", "caveats": ["One step of GW depends on its start. From PBE it usually leaves gaps too narrow, most with shallow filled d levels, or where it more than doubles PBE's gap."]}, "notes": ["G₀W₀ from PBE, by the DFT code, on the structure that r²SCAN relaxed in the DFT code, with the screening's full dependence on frequency and without spin–orbit coupling or phonons."], "values": {"band_gap_by_G₀W₀_from_PBE_in_eV": 5.7, "least_direct_gap_by_G₀W₀_from_PBE_in_eV": 5.7, "excess_of_the_least_direct_gap_over_the_band_gap_by_G₀W₀_from_PBE_in_eV": 0}, "structure": {"cell": {"a": 12.282}, "sites": [["Y", "24c", 0.125, 0, 0.25], ["Ga", "16a", 0, 0, 0], ["Ga", "24d", 0.375, 0, 0.25], ["O", "96h", 0.0276, 0.0552, 0.6499]], "relaxed_in": "r²SCAN", "starting_structure": "a measured one from the Crystallography Open Database"}, "notes_on_the_results": {"notes": ["Band gap by G₀W₀: 5.70 eV, direct, at Γ. Other k-points, in another valley or along a flat band, lie so near an edge in energy that whether the gap is direct is too close to tell. Taken at face value, the valence band is 0.03 eV lower at N than at Γ.", "In PBE, G₀W₀'s two edge states lie 3.65 eV apart. With bare exact exchange in place of PBE's exchange and correlation they would lie 13.7 eV apart, so screening takes back 8.0 eV. The quasiparticles' weights Z are 0.77 at the top and 0.83 at the bottom.", "Convergence: 8 k-points, with the screening and the empty bands cut off at 100 eV, give an unconverged 5.33 eV. Extrapolating the mesh, from 2 and 8 points, changes that by 0.00 eV. Extrapolating the basis, by runs with harder PAW files and cutoffs of up to 260 eV on a coarser mesh, and by a remainder that is fitted to higher cutoffs in small cells, changes it by +0.38 eV. The numerical error is about ±0.08 eV, mostly from the basis.", "Spin–orbit coupling changes r²SCAN's gap by under 0.02 eV."], "on_the_method": {"caveats": ["The numerical error is about ±0.08 eV, mostly from the basis."], "uncertainty_of_the_calculation": {"band gap": "0.08 eV"}}}, "run_times": {"this_calculation": ["G₀W₀@PBE quasiparticle energies with their ground state, 3 runs (80 atoms): from 4.9 min (1 k-point, 2,444 bands, 100 eV screening cutoff) to 17 min (2 k-points, 2,444 bands, 100 eV screening cutoff) on 16 vCPUs (AMD EPYC), summing to 37 min.", "G₀W₀@PBE quasiparticle energies with their ground state, 3 runs (80 atoms): from 17 min (1 k-point, 4,878 bands, 165 eV screening cutoff) to 98 min (1 k-point, 9,239 bands, 260 eV screening cutoff) on 60 vCPUs (AMD EPYC), summing to 2.4 h.", "r²SCAN+SOC single point with band energies (80 atoms, 3×3×3 k-mesh, with a search for the band edges over many further k-points): 82 s on 16 vCPUs (AMD EPYC).", "Together these used 152 vCPU-hours."]}}